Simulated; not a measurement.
{"formula": "NdRuSi3", "space_group": "I4mm", "property": "plasma frequency and Fermi velocity", "method": {"name": "r²SCAN", "program": "Our DFT code and BoltzTraP2 26.3.1", "known_error": "In our tests on 28 metals, its plasma frequencies missed the measured ones by 13% in the median and were mostly too high, most of all in the magnets Fe and FeSn, at 1.7 and 2.6 times the measured."}, "notes": ["BoltzTraP2 interpolated the bands from 210 irreducible k-points. The sums over the Fermi surface are at 300 K, without spin–orbit coupling. The plasma frequency is Drude's, unscreened. All electrons are taken to have one mean free path λ, which isn't calculated. Correlations that make electrons heavier are left out.", "The remaining notes are on the crystal's structure and ground state.", "Nd is calculated as trivalent, with its 4f electrons held in the core, so their moment and levels are left out. Its PAW file is pslibrary's, regenerated with an added f projector that was set by agreement with VASP."], "structure": {"cell": {"a": 4.214, "c": 9.935}, "sites": [["Nd", "2a", 0, 0, 0], ["Ru", "2a", 0, 0, 0.3427], ["Si", "2a", 0, 0, 0.5784], ["Si", "4b", 0, 0.5, 0.2376]], "relaxed_in": "r²SCAN", "starting_structure": "a calculated one from the Materials Project"}, "values": {"plasma_frequency_eV": 4.41, "rms_fermi_velocity_1e5_m_per_s": 6.16, "resistivity_times_mean_free_path_1e-16_ohm_m2": 16.8, "lowest_plasma_frequency_eV": 4.0, "highest_plasma_frequency_eV": 5.12, "resistivity_times_mean_free_path_along_best_axis_1e-16_ohm_m2": 12.3, "resistivity_times_mean_free_path_along_worst_axis_1e-16_ohm_m2": 20.6}, "ground_state": {"method": "r²SCAN", "program": "our DFT code", "energy_above_hull_meV_per_atom": 14, "magnetic_order_without_4f_moments": "none"}, "notes_on_the_results": {"notes": ["The plasma frequency is 4.00 eV in the ab plane and 5.12 along c, with a root mean square of 4.41. On their own k-mesh, these sums have 0.35 states per eV and atom at the Fermi level.", "The resistivity times λ is 20.6 × 10⁻¹⁶ Ω m² in the ab plane and 12.3 along c, with a harmonic mean of 16.8."]}, "run_times": {"this_property": ["Our DFT code, r²SCAN single point with band energies, 3 runs (5 atoms, 512 k-points): from 13 s (bands at 89 k-points) to 22 s (bands at 320 k-points) on 4 vCPUs (AMD EPYC), summing to 53 s.", "BoltzTraP2, band interpolation and Boltzmann transport, 2 runs (5 atoms): 7 s (4 bands, 210 irreducible k-points) and 8 s (3 bands, 89 irreducible k-points) on 4 vCPUs (AMD EPYC).", "Together these used 4.5 vCPU-minutes."]}}